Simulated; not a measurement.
{"formula": "Ca3RhIn2", "space_group": "C2/c", "property": "orbital make-up of the electronic states", "method": {"name": "r²SCAN, with Löwdin's projections of the states", "program": "our DFT code", "known_error": "In our tests on 61 crystals, our DFT code and VASP agreed within 0.05 eV on a centre and 1 point on a share nine times in ten, but another choice of orbitals often changes a share by 10 to 60% of itself, and typically moves a centre by 0.1 eV, or by 0.3 for an early metal's d and 0.7 for a metal's p."}, "notes": ["Our DFT code projects the states on free atoms' orbitals, made orthogonal by Löwdin's method, and our own script averages over energy, so counts and shares are approximate.", "A shell's centre is the mean energy of the middle 80% of its filled states, over all its element's atoms, and its marks are the means around their 10% and 90% points. Its count includes its share of the bonds, so a formally empty shell has one too.", "Energies are from the Fermi level, and states are counted down to −12 eV, or −17 for In 5s and In 5p. A shell may have gaps between its marks, so its centre is a mean and needn't be a level. Weight in a distant band can pull a mark far out, and the centre too.", "Densities of states are of both spins, and are converged to about 5%, except beside narrow peaks and in dips. Those at the Fermi level are averaged over about 0.1 eV, so beside a steep edge they take in its tail.", "The rest of the states lies in shells that aren't named, such as most elements' outer s, or in no orbital, as between the atoms. Most metals' empty p shells aren't projected on, so their neighbours' counts and shares take in part of that weight.", "The empty d shell of Ca is projected on for the shares, and not for the counts.", "The d shell of Ca is wide enough to take in part of the neighbours' states, so its weight at the Fermi level can be too high.", "These states are calculated without spin–orbit coupling, which would split In 5p."], "values": {"filled_shells": {"Rh 4d": {"electrons_per_atom": 8.8, "centre_eV": -1.98, "lower_mark_eV": -2.6, "upper_mark_eV": -1.1}, "In 5s": {"electrons_per_atom": 1.4, "centre_eV": -5.58, "lower_mark_eV": -7.1, "upper_mark_eV": -2.4}, "In 5p": {"electrons_per_atom": 2.9, "centre_eV": -1.8, "lower_mark_eV": -4.2, "upper_mark_eV": -0.4}}, "states_at_the_fermi_level_per_eV_per_atom": 0.42, "mean_states_per_eV_per_atom_in_ranges_from_the_fermi_level": {"−1.5 to 0 eV": 0.6, "−0.3 to 0 eV": 0.42, "0 to 0.3 eV": 0.45, "0 to 1.5 eV": 0.59}, "shares_at_the_fermi_level_percent": {"In 5p": 42, "Ca 3d": 30, "Rh 4d": 16, "In 5s": 1, "the rest": 11}, "states_at_the_fermi_level_per_eV_per_atom_of_its_element": {"Ca 3d": 0.25, "Rh 4d": 0.41, "In 5s": 0.015, "In 5p": 0.53}}, "structure": {"cell": {"a": 10.271, "b": 8.799, "c": 7.824, "beta": 113.52}, "sites": [["Ca", "4e", 0, 0.0205, 0.25], ["Ca", "8f", 0.1268, 0.4043, 0.9709], ["Rh", "4e", 0, 0.3223, 0.25], ["In", "8f", 0.1929, 0.2326, 0.6337]], "relaxed_in": "r²SCAN", "starting_structure": "a calculated one from the Alexandria database"}, "ground_state": {"method": "r²SCAN", "program": "our DFT code", "energy_above_hull_meV_per_atom": 71, "magnetic_order": "none"}, "notes_on_the_results": {"notes": ["Within 1.5 eV of the Fermi level the density of states, per eV and atom and averaged over about 0.1 eV, is highest (0.76) at +1.20 eV. Within 1.5 eV of the Fermi level it is lowest (0.40) at −0.10 eV."]}, "run_times": {"this_property": ["Our DFT code, r²SCAN single point with density of states, 2 runs (12 atoms, 180 k-points, 900-point k-mesh for the density of states): 49 to 77 s each on 16 vCPUs.", "Of these, the runs added for the analysis of the shells (methods run: r²SCAN) used 13 vCPU-minutes.", "Of these, the runs added for the analysis of the Fermi level (methods run: r²SCAN) used 21 vCPU-minutes.", "A calculation may also rest on runs that weren't added for it."]}}